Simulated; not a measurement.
{"formula": "Ba2Pd4AuBi3", "space_group": "P-4m2", "property": "orbital make-up of the electronic states", "method": {"name": "r²SCAN+rVV10, with Löwdin's projections of the states", "program": "our DFT code", "known_error": "In our tests on 61 crystals, our DFT code and VASP agreed within 0.05 eV on a centre and 1 point on a share nine times in ten, but another choice of orbitals often changes a share by 10 to 60% of itself, and typically moves a centre by 0.1 eV, or by 0.3 for an early metal's d and 0.7 for a metal's p."}, "notes": ["Our DFT code projects the states on free atoms' orbitals, made orthogonal by Löwdin's method, and our own script averages over energy, so counts and shares are approximate.", "A shell's centre is the mean energy of the middle 80% of its filled states, over all its element's atoms, and its marks are the means around their 10% and 90% points. Its count includes its share of the bonds, so a formally empty shell has one too.", "Energies are from the Fermi level, and states are counted down to −12 eV, or −17 for Ba 5p, Bi 6s and Bi 6p. A shell may have gaps between its marks, so its centre is a mean and needn't be a level. Weight in a distant band can pull a mark far out, and the centre too.", "Densities of states are of both spins, and are converged to about 5%, except beside narrow peaks and in dips. Those at the Fermi level are averaged over about 0.1 eV, so beside a steep edge they take in its tail.", "The rest of the states lies in shells that aren't named, such as most elements' outer s, or in no orbital, as between the atoms. Most metals' empty p shells aren't projected on, so their neighbours' counts and shares take in part of that weight.", "The empty d shell of Ba is projected on for the shares, and not for the counts.", "The d shell of Ba is wide enough to take in part of the neighbours' states, so its weight at the Fermi level can be too high.", "These states are calculated without spin–orbit coupling, which would split Au 5d, Ba 5p and Bi 6p."], "values": {"filled_shells": {"Ba 5p": {"electrons_per_atom": 6.0, "centre_eV": -13.55, "lower_mark_eV": -13.7, "upper_mark_eV": -12.9}, "Pd 4d": {"electrons_per_atom": 9.4, "centre_eV": -2.83, "lower_mark_eV": -4.3, "upper_mark_eV": -1.4}, "Au 5d": {"electrons_per_atom": 9.8, "centre_eV": -4.03, "lower_mark_eV": -4.8, "upper_mark_eV": -1.9}, "Bi 6s": {"electrons_per_atom": 1.8, "centre_eV": -11.2, "lower_mark_eV": -11.9, "upper_mark_eV": -6.7}, "Bi 6p": {"electrons_per_atom": 3.7, "centre_eV": -2.86, "lower_mark_eV": -4.9, "upper_mark_eV": -0.4}}, "states_at_the_fermi_level_per_eV_per_atom": 0.48, "mean_states_per_eV_per_atom_in_ranges_from_the_fermi_level": {"−1.5 to 0 eV": 0.62, "−0.3 to 0 eV": 0.5, "0 to 0.3 eV": 0.49, "0 to 1.5 eV": 0.37}, "shares_at_the_fermi_level_percent": {"Bi 6p": 39, "Pd 4d": 28, "Ba 5d": 18, "Bi 6s": 2, "Au 5d": 2, "the rest": 11}, "states_at_the_fermi_level_per_eV_per_atom_of_its_element": {"Ba 5d": 0.44, "Pd 4d": 0.33, "Au 5d": 0.088, "Bi 6s": 0.035, "Bi 6p": 0.62}}, "structure": {"cell": {"a": 4.838, "c": 10.685}, "sites": [["Ba", "2g", 0, 0.5, 0.254], ["Pd", "1a", 0, 0, 0], ["Pd", "1b", 0.5, 0.5, 0], ["Pd", "2g", 0, 0.5, 0.6202], ["Au", "1c", 0.5, 0.5, 0.5], ["Bi", "1d", 0, 0, 0.5], ["Bi", "2g", 0, 0.5, 0.8754]], "relaxed_in": "r²SCAN+rVV10", "starting_structure": "a calculated one from the Alexandria database"}, "ground_state": {"method": "r²SCAN+rVV10", "program": "our DFT code", "energy_above_hull_meV_per_atom": 28, "magnetic_order": "none"}, "notes_on_the_results": {"notes": ["Within 1.5 eV of the Fermi level the density of states, per eV and atom and averaged over about 0.1 eV, is highest (0.85) at the lower end of that range. Within 1.5 eV of the Fermi level it is lowest (0.27) at +0.65 eV."]}, "run_times": {"this_property": ["Our DFT code, r²SCAN+rVV10 single point with density of states, 2 runs (10 atoms, 256 k-points, 1,176-point k-mesh for the density of states): 51 to 52 s each on 16 vCPUs (AMD EPYC).", "Of these, the runs added for the analysis of the shells (methods run: r²SCAN+rVV10) used 14 vCPU-minutes.", "Of these, the runs added for the analysis of the Fermi level (methods run: r²SCAN+rVV10) used 14 vCPU-minutes.", "A calculation may also rest on runs that weren't added for it."]}}